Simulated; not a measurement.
{"formula": "Mg4ZnSe5", "space_group": "R3m", "property": "point defect", "of": {"defect": "interstitial H"}, "method": {"name": "HSE06 supercell at one k-point, with the atoms held where r²SCAN+rVV10 left them after a search in PBEsol, and corrected for its size", "program": "VASP 6.6.1, with our DFT code for the band gap and the permittivities, and pydefect 0.10.1 for the correction", "known_error": "Hydrogen's levels were 0.09 eV from measured ones on average in eight semiconductors, though in wide gaps it came out deep where a shallow state is also seen."}, "notes": ["Charges from +1 to −1 were calculated, in a supercell of 70 atoms whose images lie 11.0 Å apart. There, at one mean-value k-point, away from Γ, VASP relaxed eleven defect structures with PBEsol, and then, with r²SCAN+rVV10, the best at each charge that the defect held. A relaxation stops, often at its first step in the second functional, once it is predicted to gain under 4 meV more in the first or 8 meV in the second, and that gain is counted. One that runs out of steps may have up to 50 meV left. The size correction (after Kumagai and Oba) uses a static permittivity of 7.0 to 7.3 by axis.", "Only its likeliest places were calculated, so a lower one may have been missed. Only the nearest neighbours are listed, so longer bonds may be left out.", "The remaining notes are on the crystal's structure and ground state.", "The gap in r²SCAN+rVV10 is typically 20 to 30% too narrow, by our tests."], "caution": "Some of these results are doubtful; see the notes after them.", "values": {"host_band_gap_eV": 3.05, "stable_charges": [1, -1], "transition_levels": [{"charges": "+1/-1", "above_valence_band_eV": 1.69, "below_conduction_band_eV": 1.36}]}, "structure": {"cell": {"a": 4.146, "c": 50.966}, "sites": [["Mg", "3a", 0, 0, 0], ["Mg", "3a", 0, 0, 0.1979], ["Mg", "3a", 0, 0, 0.4011], ["Mg", "3a", 0, 0, 0.5989], ["Zn", "3a", 0, 0, 0.7994], ["Se", "3a", 0, 0, 0.1475], ["Se", "3a", 0, 0, 0.3508], ["Se", "3a", 0, 0, 0.5486], ["Se", "3a", 0, 0, 0.7514], ["Se", "3a", 0, 0, 0.9497]], "relaxed_in": "r²SCAN+rVV10", "starting_structure": "a calculated one from the Alexandria database"}, "ground_state": {"method": "r²SCAN+rVV10", "program": "our DFT code", "energy_above_hull_meV_per_atom": 30, "magnetic_order": "none"}, "notes_on_the_results": {"notes": ["VASP then ran HSE06 on three of the defect's structures and on the perfect cell, with the atoms held. Those are the states that were stable in r²SCAN or might become so, and the hybrid hasn't tested any other charge. The valence-band top is the perfect cell's highest level, moved by r²SCAN's step from its k-point to the true top, and the gap of 3.0 eV is HSE06's by our DFT code.", "As the Fermi level rises through the gap, the defect's charge goes from +1 to −1. (+1/−1) lies 1.69 eV above the valence-band top and 1.36 eV below the conduction-band bottom. It takes more than one electron at once (negative U), and there the charge 0 lies 0.62 eV higher.", "Counting from the valence-band top, the study from r²SCAN+rVV10's energies, in the same gap, has (+1/−1) at 1.60 eV.", "At a charge of +1, it has 1 Se at 1.53 Å. At a charge of −1, it has 4 Mg at 2.12 to 2.25 Å.", "HSE06 often makes so wide a gap too narrow, by a few tenths of an eV or, in the widest, by over 2 eV, so levels may lie further from one edge or both than is given, and one just inside the true gap may be missed."]}, "run_times": {"this_property": ["Our DFT code, r²SCAN single point, 2 runs (10 atoms): 6 s (49 k-points) and 10 s (196 k-points) on 4 vCPUs (AMD EPYC 9R45).", "Our DFT code, r²SCAN single point with band energies, 3 runs (10 atoms): from 6 s (49 k-points, bands at 3 k-points) to 13 s (49 k-points, bands at 28 k-points) on 4 vCPUs, summing to 28 s.", "Our DFT code, HSE06 single point (10 atoms, 49 k-points): 31 s on 16 vCPUs (Intel Xeon).", "Our DFT code, r²SCAN DFPT Γ-point phonons, permittivity and Born charges with their ground state (10 atoms, 100 k-points, further k-points of its own for the field's response): 3.6 min on 4 vCPUs (Intel Xeon).", "pydefect, finite-size charge corrections, 13 runs: 2 to 3 s each on 4 vCPUs (AMD EPYC), summing to 27 s.", "Its runs, timed or not, include those on the perfect crystal, and the semilocal search for the defect's structures."]}}